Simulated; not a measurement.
{"formula": "Mn3Fe2Cr(PO4)6", "space_group": "P1", "property": "orbital make-up of the electronic states", "method": {"name": "r²SCAN+U (U = 1.7 eV on Mn, 2.5 eV on Fe and 1 eV on Cr), with Löwdin's projections of the states", "program": "our DFT code", "known_error": "In our tests on eleven compounds of Cr to Ni, VASP's U, which acts on other orbitals than our DFT code's, gave the d states 1 to 9 points more of the valence edge, in one made the lowest empty state another band's, and moved the d states' centre up by up to 0.4 eV and the anion's p down by up to 0.6 in the five where those were compared, while another choice of orbitals often changes a share by 10 to 60% of itself."}, "notes": ["Our DFT code projects the states on free atoms' orbitals, made orthogonal by Löwdin's method, and our own script averages over energy, so counts and shares are approximate.", "A shell's centre is the mean energy of the middle 80% of its filled states, over all its element's atoms, and its marks are the means around their 10% and 90% points. Its count includes its share of the bonds, so a formally empty shell has one too.", "What a shell has below the lowest energy that is counted, as in the 2s bands of N, O and F, is left out, so its count can be short.", "Energies are from the valence-band top, and states are counted down to −12 eV. A shell may have gaps between its marks, so its centre is a mean and needn't be a level. Weight in a distant band can pull a mark far out, and the centre too.", "The U lowers the filled states of the shell that it acts on and raises the empty ones, so these figures depend on its size.", "The shares of the highest filled and the lowest empty state are means over any states that are degenerate with them. Those within 0.3 eV can differ, since a flatter band nearby can outweigh that state.", "The rest of the states lies in shells that aren't named, such as most elements' outer s, or in no orbital, as between the atoms. Most metals' empty p shells aren't projected on, so their neighbours' counts and shares take in part of that weight.", "The remaining notes are on the crystal's structure and ground state.", "In our tests on oxides, the gap in r²SCAN with a U missed measured ones by 0.5 eV on average, and was about as often too wide as too narrow.", "r²SCAN+U can choose the wrong magnetic order, or give one to a crystal that really has none.", "With a U, an order of the d orbitals can distort a crystal far more than it really does."], "caution": "The crystal's structure or ground state is in some doubt; see the notes after the results.", "values": {"filled_shells": {"Mn 3d": {"electrons_per_atom": 4.8, "centre_eV": -4.47, "lower_mark_eV": -7.5, "upper_mark_eV": -1.5}, "Fe 3d": {"electrons_per_atom": 5.9, "centre_eV": -5.27, "lower_mark_eV": -8.6, "upper_mark_eV": -1.1}, "Cr 3d": {"electrons_per_atom": 4.0, "centre_eV": -2.71, "lower_mark_eV": -6.8, "upper_mark_eV": -0.5}, "P 3p": {"electrons_per_atom": 1.0, "centre_eV": -6.24, "lower_mark_eV": -8.0, "upper_mark_eV": -3.2}, "O 2p": {"electrons_per_atom": 5.1, "centre_eV": -4.09, "lower_mark_eV": -7.9, "upper_mark_eV": -1.5}}, "shares_within_0.3_eV_of_the_valence_band_top_percent": {"Fe 3d": 46, "O 2p": 27, "Mn 3d": 17, "Cr 3d": 5, "P 3p": 1, "the rest": 4}, "shares_within_0.3_eV_of_the_conduction_band_bottom_percent": {"Mn 3d": 49, "O 2p": 25, "Fe 3d": 15, "P 3p": 2, "the rest": 9}, "shares_of_the_highest_filled_state_percent": {"Fe 3d": 91, "O 2p": 6, "Mn 3d": 1, "the rest": 2}, "shares_of_the_lowest_empty_state_percent": {"Mn 3d": 57, "O 2p": 23, "Fe 3d": 5, "P 3p": 3, "the rest": 11}, "other_spins_edge_below_the_valence_band_top_eV": 0.09, "other_spins_edge_above_the_conduction_band_bottom_eV": 1.51, "top_and_bottom_have_opposite_spins": true}, "structure": {"cell": {"a": 8.208, "b": 8.438, "c": 8.467, "alpha": 60.32, "beta": 61.37, "gamma": 89.93}, "sites": [["Mn", "1a", 0, 0, 0], ["Mn", "1a", 0.2277, 0.7914, 0.4145], ["Mn", "1a", 0.506, 0.5053, 0.9862], ["Fe", "1a", 0.3594, 0.6472, 0.7044], ["Fe", "1a", 0.8661, 0.1514, 0.6975], ["Cr", "1a", 0.7184, 0.2861, 0.4235], ["P", "1a", 0.115, 0.6009, 0.2121], ["P", "1a", 0.3209, 0.1155, 0.4805], ["P", "1a", 0.4102, 0.1913, 0.9108], ["P", "1a", 0.6174, 0.69, 0.1967], ["P", "1a", 0.8155, 0.8893, 0.5098], ["P", "1a", 0.9015, 0.3897, 0.9239], ["O", "1a", 0.0522, 0.7621, 0.0907], ["O", "1a", 0.1026, 0.5406, 0.7599], ["O", "1a", 0.1144, 0.1065, 0.6402], ["O", "1a", 0.1772, 0.6323, 0.338], ["O", "1a", 0.2456, 0.156, 0.8847], ["O", "1a", 0.275, 0.5814, 0.0309], ["O", "1a", 0.3089, 0.9152, 0.5183], ["O", "1a", 0.3737, 0.273, 0.2533], ["O", "1a", 0.3861, 0.0378, 0.1175], ["O", "1a", 0.4224, 0.3916, 0.878], ["O", "1a", 0.4592, 0.7106, 0.3756], ["O", "1a", 0.4649, 0.1496, 0.5305], ["O", "1a", 0.5491, 0.653, 0.0756], ["O", "1a", 0.6123, 0.7287, 0.693], ["O", "1a", 0.615, 0.2189, 0.7243], ["O", "1a", 0.69, 0.5364, 0.3072], ["O", "1a", 0.7473, 0.4661, 0.881], ["O", "1a", 0.7807, 0.8898, 0.0098], ["O", "1a", 0.7984, 0.0522, 0.5518], ["O", "1a", 0.8362, 0.948, 0.3013], ["O", "1a", 0.8476, 0.3127, 0.1504], ["O", "1a", 0.912, 0.2268, 0.8801], ["O", "1a", 0.9558, 0.3999, 0.3885], ["O", "1a", 0.9788, 0.8254, 0.5324]], "relaxed_in": "r²SCAN+U (U = 1.7 eV on Mn, 2.5 eV on Fe and 1 eV on Cr)", "starting_structure": "a calculated one from the Materials Project"}, "ground_state": {"method": "r²SCAN+U", "program": "our DFT code", "energy_above_hull_meV_per_atom": 73, "magnetic_order": "ferrimagnetic", "kind_of_order_is_decided_in_this_method": false}, "notes_on_the_results": {"notes": ["The remaining notes are on the crystal's structure and ground state.", "The crystal's relaxation began in space group R3 with 36 atoms in the primitive cell, and didn't keep that symmetry.", "The magnetic order is undecided, since the lowest states are too close to rank with confidence.", "The gap depends on the order: in r²SCAN+U and on the same k-points, another state, with opposed spins and no net moment, has a gap that is 0.17 eV wider.", "The electrons with a U may settle in several states, and this is the lowest that a search found in this cell."]}, "run_times": {"this_property": ["Our DFT code, r²SCAN+U single point with density of states (36 atoms, 5×5×5 k-mesh, 576-point k-mesh for the density of states, spin-polarised): 15 min on 16 vCPUs (AMD EPYC)."]}}